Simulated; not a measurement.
{"formula": "EuCuO2", "space_group": "R-3m", "property": "band gap", "method": {"name": "HSE06, without phonons or spin–orbit coupling", "program": "dft", "known_error": "We have no test on trivalent europium, whose empty 4f level may set the gap, and in our tests on three chalcogenides of divalent europium, whose gaps start from 4f levels, HSE06 was 1 to 1.5 eV narrower than the measured gap."}, "notes": ["The least direct gap is taken within one spin.", "HSE06's band edges were sought on its k-mesh, at points where the ground state's bands lie at or near their edges, and where its own levels pointed to a narrower gap. So a place that symmetry doesn't fix is usually taken from those bands, and is only rough.", "HSE06 with spin–orbit coupling isn't set up here for magnets.", "Spin–orbit coupling, which is left out, splits a partly filled f shell, and may change this gap markedly.", "Coordinates of k are in the reciprocal axes of the conventional cell.", "The remaining notes are on the crystal's structure and ground state.", "r²SCAN can make the volume of a compound of divalent Eu 5% too small. It also binds trivalent Eu too weakly, by about 0.6 eV for each Eu atom beyond its usual error, in our test against measurement.", "r²SCAN can choose the wrong magnetic order in a metal."], "caution": "The crystal's structure or ground state is in some doubt; see the notes after the results.", "structure": {"cell": {"a": 3.667, "c": 16.865}, "sites": [["Eu", "3a", 0, 0, 0], ["Cu", "3b", 0, 0, 0.5], ["O", "6c", 0, 0, 0.394]], "relaxed_in": "r²SCAN", "starting_structure": "a measured one from the Crystallography Open Database"}, "values": {"band_gap_eV": 2.03, "gap_type": "indirect", "valence_top_at": "near k = (0.38, 0.25, 0.5)", "conduction_bottom_at": "zone-boundary point k = (0, 0.5, 1)", "least_direct_gap_eV": 2.19, "least_direct_gap_at": "near k = (0.25, 0.38, 1)", "band_gap_with_spin_orbit_eV": null}, "ground_state": {"method": "r²SCAN", "program": "dft", "energy_above_hull_meV_per_atom": 0, "band_gap_eV": 0.0, "magnetic_order": "ferromagnetic", "kind_of_order_is_decided_in_this_method": false}, "notes_on_the_results": {"notes": ["Both edges belong to the majority spin.", "The structure was relaxed as a metal's, since r²SCAN leaves it no gap.", "The remaining notes are on the crystal's structure and ground state.", "Its Eu has a moment of about 6 μB, which marks it as trivalent, or nearly so. The real trivalent ion has no moment in its ground state, since its orbital moment, which is left out here, cancels its spin. r²SCAN also puts its one empty majority-spin 4f level at or just above the Fermi level, which closes any real gap or makes it far too narrow.", "The magnetic order is undecided, since the lowest states are too close to rank with confidence.", "r²SCAN puts europium's filled 4f states too high, which often closes a gap, and then makes its magnetic order unreliable. In that functional the crystal's electrons nearly fill whole bands, so the real one may well be a semiconductor."]}, "run_times": {"this_property": ["HSE06 single point with band energies, 2 runs (4 atoms, 256 k-points, spin-polarised): 20 s (bands at 3 k-points) and 23 s (bands at 1 k-point) on 16 vCPUs (AMD EPYC)."]}}